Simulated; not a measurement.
{"formula": "Sn2(PO4)Cl", "space_group": "Ama2", "property": "band gap", "method": {"name": "HSE06, without phonons or spin–orbit coupling, but for the values that name the coupling", "program": "dft", "known_error": "In our tests on 31 oxides and halides of Zn, Cd, Ga, In, Ge, Sn or Sb, HSE06's gap was nearly always narrower than the measured one, by 0.55 eV on average."}, "notes": ["The change that spin–orbit coupling makes to the gap is from HSE06 made self-consistent with it.", "Coordinates of k are in the reciprocal axes of the conventional cell."], "values": {"band_gap_eV": 3.51, "gap_type": "indirect, but nearly direct", "valence_top_at": "zone-boundary point k = (0, 1, 0)", "conduction_bottom_at": "zone-boundary point k = (0, 0.5, 0.5)", "least_direct_gap_eV": 3.54, "least_direct_gap_at": "zone-boundary point k = (0, 1, 0)", "band_gap_with_spin_orbit_eV": 3.48, "least_direct_gap_with_spin_orbit_eV": 3.51}, "structure": {"cell": {"a": 13.34, "b": 8.904, "c": 4.81}, "sites": [["Sn", "8c", 0.111, 0.1964, 0], ["P", "4b", 0.25, 0.3658, 0.4838], ["O", "4b", 0.25, 0.0404, 0.977], ["O", "4b", 0.25, 0.3133, 0.1748], ["O", "8c", 0.1546, 0.3076, 0.6228], ["Cl", "4a", 0, 0, 0.5882]], "relaxed_in": "r²SCAN", "starting_structure": "a calculated one from the Materials Project"}, "ground_state": {"method": "r²SCAN", "program": "dft", "energy_above_hull_meV_per_atom": 0, "band_gap_eV": 2.99, "band_gap_with_spin_orbit_eV": 2.95, "magnetic_order": "none"}, "run_times": {"this_property": ["HSE06 single point with band energies, 2 runs (16 atoms): 18 s (12 k-points, bands at 1 k-point) and 35 s (30 k-points, bands at 5 k-points) on 16 vCPUs (AMD EPYC).", "HSE06+SOC single point with band energies (16 atoms, 12 k-points, bands at 1 k-point): 93 s on 16 vCPUs (AMD EPYC).", "Together these used 39 vCPU-minutes."]}}